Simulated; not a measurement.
{"formula": "Ca3MoO6", "space_group": "R-3", "property": "quasiparticle band gap", "method": {"name": "G₀W₀ from r²SCAN, without phonons or spin–orbit coupling, but for the values that name the coupling", "program": "dft", "known_error": "In our tests on 47 oxides of early transition metals, G₀W₀ from r²SCAN was nearly always too wide: by 0.3 eV on average against ten band gaps, and by 1.2 against 37 edges of absorption. With Ti, V or Cr that is probably partly because our basis is incomplete."}, "notes": ["For the gap with spin–orbit coupling, each band edge is moved as the coupling moves it in r²SCAN.", "Excitons absorb light below this gap: by some tens of meV in a covalent semiconductor, by up to several tenths of an eV in an oxide, and by 1 to 4 eV where molecular ions or separate groups, such as NO₂⁻ or VO₄³⁻, hold them.", "The DFT code gives the quasiparticle levels, and our own scripts extrapolate them in plane waves and k-points and interpolate them onto a denser mesh of k-points.", "Coordinates of k are in the reciprocal axes of the conventional cell."], "structure": {"cell": {"a": 9.346, "c": 10.939}, "sites": [["Ca", "18f", 0.0422, 0.2699, 0.2047], ["Mo", "3a", 0, 0, 0], ["Mo", "3b", 0, 0, 0.5], ["O", "18f", 0.0264, 0.1776, 0.8962], ["O", "18f", 0.027, 0.1851, 0.4037]], "relaxed_in": "r²SCAN", "starting_structure": "a calculated one from the Alexandria database"}, "values": {"band_gap_eV": 4.57, "gap_type": "direct, or nearly so", "valence_top_at": "zone-boundary point k = (0.5, 0.5, 0)", "conduction_bottom_at": "zone-boundary point k = (0.5, 0.5, 0)", "least_direct_gap_eV": 4.57, "numerical_error_eV": 0.06, "quasiparticle_weight_at_valence_top": 0.73, "quasiparticle_weight_at_conduction_bottom": 0.78, "gap_between_the_same_states_in_r²SCAN_eV": 2.99, "gap_between_the_same_states_with_bare_exchange_eV": 13.3, "band_gap_with_spin_orbit_eV": 4.56, "least_direct_gap_with_spin_orbit_eV": 4.56}, "ground_state": {"method": "r²SCAN", "program": "dft", "energy_above_hull_meV_per_atom": 0, "band_gap_eV": 2.99, "magnetic_order": "none"}, "notes_on_the_results": {"notes": ["Other k-points, in another valley or along a flat band, lie so near an edge in energy that whether the gap is direct is too close to tell. Taken at face value, the valence band is about as high at the zone-boundary point k = (0, 1, 0.5) as at the zone-boundary point k = (0.5, 0.5, 0).", "On 16 k-points, with the screening and the empty bands cut off at 100 eV, G₀W₀'s gap is an unconverged 4.45 eV. Extrapolating the mesh, from 8 and 16 points, changes that by +0.01 eV. Extrapolating the basis, by runs with harder PAW files and cutoffs of up to 260 eV on a coarser mesh, and by a remainder that is fitted to higher cutoffs in small cells, changes it by +0.11 eV. The numerical error is about ±0.06 eV, mostly from the basis.", "Spin–orbit coupling changes r²SCAN's gap by under 0.02 eV."]}, "run_times": {"this_property": ["G₀W₀@r²SCAN quasiparticle energies with their ground state, 3 runs (20 atoms): from 16 s (4 k-points, 706 bands, 100 eV screening cutoff) to 32 s (2×2×2 k-mesh, 706 bands, 100 eV screening cutoff) on 4 vCPUs (AMD EPYC), summing to 78 s.", "G₀W₀@r²SCAN quasiparticle energies with their ground state, 3 runs (20 atoms): from 16 s (4 k-points, 1,408 bands, 165 eV screening cutoff) to 51 s (4 k-points, 2,706 bands, 260 eV screening cutoff) on 16 vCPUs (AMD EPYC), summing to 90 s.", "r²SCAN single point with band energies, 2 runs (20 atoms, 54 k-points, bands at 1 k-point): 10 to 11 s each on 4 vCPUs (AMD EPYC).", "r²SCAN+SOC single point with band energies (20 atoms, 54 k-points, with a search for the band edges over many further k-points): 22 s on 16 vCPUs (AMD EPYC).", "Together these used 36 vCPU-minutes."]}}